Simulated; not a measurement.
{"formula": "Y2B3C2", "space_group": "Cmmm", "property": "vacancy", "of": {"defect": "Y vacancy", "charge": 0}, "method": {"name": "r²SCAN supercell, relaxed in a fixed cell", "program": "dft", "known_error": "In 25 pure metals the vacancy's energy was 0.3 eV from the measured one on average and up to 1.1 eV off; no alloy or metallic compound was checked, and of magnetic compounds only two oxides, whose O vacancies were 0.3 and 0.9 eV too high."}, "notes": ["It is in a supercell of 63 atoms that repeats every 9.3 Å.", "Its cell was run without spin, so no moment was looked for.", "In the compound the chemical potential of Y is at most its element's, and wherever it is lower, the vacancy costs less by as much."], "values": {"formation_energy_with_its_atom_put_in_its_element_eV": 4.38, "the_same_with_no_atom_moved_eV": 4.78, "element_as": "hcp Y (space group P6_3/mmc, ferromagnetic in r²SCAN, unlike the real metal; the moments lower that metal by about 40 meV per Y atom)", "change_of_net_moment_muB": null}, "structure": {"cell": {"a": 3.395, "b": 13.7, "c": 3.643}, "sites": [["Y", "4i", 0, 0.1361, 0], ["B", "2c", 0.5, 0, 0.5], ["B", "4j", 0, 0.2829, 0.5], ["C", "4j", 0, 0.3953, 0.5]], "relaxed_in": "r²SCAN", "starting_structure": "a measured one from the Crystallography Open Database"}, "ground_state": {"method": "r²SCAN", "program": "dft", "energy_above_hull_meV_per_atom": 3, "magnetic_order": "none"}, "notes_on_the_results": {"notes": ["Relaxing moves the nearest atoms: 4 C by 0.07 Å outwards; 6 B by 0.04 Å outwards on average.", "A learned potential (PET-OMat) gave DFT its first guess, and found no other low minimum by pushing the atoms around this vacancy."]}, "run_times": {"this_property": ["The learned potential PET-OMat, relaxations of a supercell with a vacancy (62 atoms, 1 defect position): 55 s on 16 vCPUs (AMD EPYC).", "r²SCAN relaxation in a fixed cell, 2 runs (3×3×3 k-mesh, 5 steps): 31 s (63 atoms) and 34 s (62 atoms) on 16 vCPUs (AMD EPYC).", "r²SCAN single point, 3 runs: from 19 s (7 atoms, 1,800 k-points) to 95 s (62 atoms, 200 k-points) on 16 vCPUs (AMD EPYC), summing to 2.2 min.", "r²SCAN single point (7 atoms, 243 k-points): 13 s on 4 vCPUs (AMD EPYC).", "Together these used 68 vCPU-minutes.", "Its runs, timed or not, include those on the perfect crystal, but not any shared ones behind its element's energy."]}}